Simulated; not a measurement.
{"formula": "YPd3B", "space_group": "P4mm", "property": "optical response and colour of a metal", "method": {"name": "r²SCAN", "program": "dft", "known_error": "In our tests on 21 metals, its reflectance near 633 nm missed the measured one by 4 percentage points in the median, but by 19 to 28 in copper, TiN and AuAl₂, and in an earlier test by 38 in VN."}, "notes": ["The spectrum is that of independent particles, without local fields or spin–orbit coupling. The free electrons' damping isn't calculated, but taken as 0.1 eV. The transitions between bands are smeared by 0.1 eV, and their lifetimes, which would smooth peaks and dips, are left out.", "A reflectance is a flat surface's at normal incidence, and the colour is that of its mirror reflection in daylight. They and ε are means over polarisations. The film is free-standing and has that mean ε, and the sunlight is AM1.5G. The sphere is far smaller than the wavelength, and a value for a range is a mean over photon energy. The dip is the lowest clear local minimum from 390 to 750 nm, and its place is only rough.", "The lowest plasmon is taken as the first energy at which ε₁ rises through zero with an ε₂ under 2, or under 5 if that zero is sharp. The strongest peak of energy loss can lie far higher."], "values": {"unscreened_plasma_energy_of_free_electrons_eV": 4.21, "polarisation_of_plasmon_and_onset": "none, as they are those of the mean ε", "lowest_plasmon_eV": 7.87, "interband_onset_eV": null, "reflectance_percent": {"450 nm": 58, "550 nm": 55, "633 nm": 58, "650 nm": 58}, "permittivity_at_633_nm": {"ε1": -1.5, "ε2": 22}, "dip_in_reflectance": {"wavelength_nm": 520, "reflectance_percent": 54}, "interband_ε2": {"0.5 eV": 15, "0.75 eV": 35, "1 eV": 32, "1.25 eV": 36, "1.5 eV": 33, "2 eV": 21, "3 eV": 11, "5 eV": 6.8}, "plasmonic_quality_−ε1/ε2_at_633_nm": 0.07, "colour_CIELAB": {"L*": 80, "a*": 3, "b*": -1, "C*": 3}, "sunlight_absorbed_by_an_opaque_piece_percent": 41, "daylight_through_a_10_nm_film_percent": 22, "width_of_hyperbolic_range_eV": 0.0, "absorption_of_a_small_sphere_in_water_um2_per_um3": {"400 to 700 nm": 16, "700 to 1350 nm": 4.1}, "mean_interband_ε2_from_800_to_2500_nm": 32}, "structure": {"cell": {"a": 3.985, "c": 4.909}, "sites": [["Y", "1a", 0, 0, 0], ["Pd", "1b", 0.5, 0.5, 0.1082], ["Pd", "2c", 0.5, 0, 0.5075], ["B", "1b", 0.5, 0.5, 0.6834]], "relaxed_in": "r²SCAN", "starting_structure": "a calculated one from the Open Quantum Materials Database"}, "ground_state": {"method": "r²SCAN", "program": "dft", "energy_above_hull_meV_per_atom": 67, "magnetic_order": "none"}, "notes_on_the_results": {"notes": ["The free electrons' plasma energy is 4.21 eV (4.2 across c and 4.3 along c). The mean ε₁ first rises through zero at 0.59 eV, but with an ε₂ of 31 that is too damped to count as a plasmon. The lowest zero that is sharp, or has little loss, is the plasmon at 7.87 eV.", "Up to 8 eV, the mean ε₂ of the transitions between bands has a local peak of 38 at 1.3 eV. It is already over 1 at 0.3 eV, the lowest energy that is looked at, so no onset is given. A clear window, in which it stays under 1 just above the plasmon, is looked for only where the plasmon lies under 5 eV.", "At 633 nm, by axis, ε is 1.5 + 25i across c and −7.5 + 16i along c. Depending on the polarisation, it reflects 56% across c and 61% along c, a contrast of 5 points.", "The absorption of a small sphere of it in water has no strong, clear peak between 0.5 and 5 eV, but rises to 74 μm² per μm³ by 5 eV. The sphere's plasmon needs ε₁ near −3.5 and a small ε₂.", "From 6.00 eV to 6.39 eV, ε₁ is negative for one polarisation and positive for another, and that is the widest of several such stretches. But to count as hyperbolic it has to be larger in size than ε₂ in both, and no such range is 0.05 eV wide. Within that stretch it comes nearest at 6.28 eV, where ε is −0.71 + 4.4i across c and 0.22 + 5.5i along c."]}, "run_times": {"this_property": ["r²SCAN single point with independent-particle optics (5 atoms, 768 k-points, 384-point k-mesh for the optics, 80 bands, k·p interpolation between the k-points): 60 s on 4 vCPUs (Intel Xeon)."]}}